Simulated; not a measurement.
{"formula": "ZnBeTe2", "space_group": "Pmn2_1", "property": "point defect", "of": {"defect": "interstitial H"}, "method": {"name": "DD-RSH-CAM supercell at one k-point, with the atoms held where r²SCAN+rVV10 left them after a search in PBEsol, and corrected for its size", "program": "VASP 6.6.1, with our DFT code for the band gap and the permittivities, and pydefect 0.10.1 for the correction", "known_error": "Hydrogen's levels were 0.13 eV from measured ones on average in eight semiconductors."}, "notes": ["Charges from +1 to −1 were calculated, in a supercell of 48 atoms whose images lie 10.2 Å apart. There, at one mean-value k-point, away from Γ, VASP relaxed twelve defect structures with PBEsol, and then, with r²SCAN+rVV10, the best at each charge that the defect held. A relaxation stops, often at its first step in the second functional, once it is predicted to gain under 4 meV more in the first or 8 meV in the second, and that gain is counted. One that runs out of steps may have up to 50 meV left. The size correction (after Kumagai and Oba) uses a static permittivity of 9.2 to 9.4 by axis.", "VASP then ran DD-RSH-CAM on four of the defect's structures and on the perfect cell, with the atoms held. Those are the states that were stable in r²SCAN or might become so, and the hybrid hasn't tested any other charge. The valence-band top is the perfect cell's highest level, moved by r²SCAN's step from its k-point to the true top, and the gap of 2.9 eV is DD-RSH-CAM's by our DFT code. These values leave out spin–orbit coupling, which narrows the ground state's gap by 0.25 eV. DD-RSH-CAM's share of exact exchange falls from 100% at short range to 14% at long range, which is the inverse of the crystal's electronic permittivity, and is half way between at 0.4 Å.", "Only its likeliest places were calculated, so a lower one may have been missed. Only the nearest neighbours are listed, so longer bonds may be left out.", "The remaining notes are on the crystal's structure and ground state.", "The gap in r²SCAN+rVV10 is typically 20 to 30% too narrow, by our tests.", "With spin–orbit coupling a gap in r²SCAN+rVV10 is usually too narrow, so it needn't be nearer the real one than the gap without."], "structure": {"cell": {"a": 4.134, "b": 8.298, "c": 5.859}, "sites": [["Zn", "2a", 0, 0.1342, 0], ["Be", "2a", 0, 0.6169, 0.0014], ["Te", "2a", 0, 0.3887, 0.2672], ["Te", "2a", 0, 0.8625, 0.229]], "relaxed_in": "r²SCAN+rVV10", "starting_structure": "a calculated one from the Alexandria database"}, "values": {"host_band_gap_eV": 2.87, "stable_charges": [1, -1], "transition_levels": [{"charges": "+1/-1", "above_valence_band_eV": 1.04, "below_conduction_band_eV": 1.83}]}, "ground_state": {"method": "r²SCAN+rVV10", "program": "our DFT code", "energy_above_hull_meV_per_atom": 13, "magnetic_order": "none"}, "notes_on_the_results": {"notes": ["As the Fermi level rises through the gap, the defect's charge goes from +1 to −1. (+1/−1) lies 1.04 eV above the valence-band top and 1.83 eV below the conduction-band bottom. It takes more than one electron at once (negative U), and there the charge 0 lies 0.46 eV higher.", "Counting from the valence-band top, the study from r²SCAN+rVV10's energies, in HSE06's gap of 2.6 eV, has (+1/−1) at 0.83 eV. That puts (+1/−1) 1.80 eV below HSE06's conduction-band bottom.", "At a charge of +1, it has 1 Te at 1.73 Å and 1 Zn at 1.93 Å. At a charge of −1, it has 1 Be at 1.37 Å, and one Be atom has moved 1.2 Å towards it."]}, "run_times": {"this_property": ["Our DFT code, r²SCAN DFPT permittivity and Born charges with their ground state (8 atoms, 80 k-points, 350-point k-mesh for the density and further k-points of its own for the field's response): 47 s on 16 vCPUs (AMD EPYC).", "Our DFT code, RPA@r²SCAN dielectric matrix at one q-point with its ground state (8 atoms, 4 k-points, 838 empty bands, 150 eV screening cutoff): 28 s on 16 vCPUs (Intel Xeon).", "Our DFT code, DD-RSH-CAM single point (8 atoms, 64 k-points): 49 s on 16 vCPUs (Intel Xeon).", "Our DFT code, DD-RSH-CAM's screened stand-in single point with band energies (8 atoms, 64 k-points, bands at 1 k-point): 76 s on 16 vCPUs (Intel Xeon).", "Our DFT code, r²SCAN single point, 2 runs (8 atoms): 7 s (48 k-points) and 15 s (210 k-points) on 4 vCPUs (AMD EPYC).", "Our DFT code, r²SCAN single point with band energies, 2 runs (8 atoms, 48 k-points): 13 s (bands at 18 k-points) and 26 s (bands at 87 k-points) on 4 vCPUs (AMD EPYC).", "Our DFT code, HSE06 single point with band energies (8 atoms, 64 k-points, bands at 1 k-point): 46 s on 16 vCPUs (Intel Xeon).", "Our DFT code, r²SCAN single point with band energies (8 atoms, 108 k-points, bands at 4 k-points): 11 s on 4 vCPUs (Intel Xeon).", "Our DFT code, r²SCAN DFPT Γ-point phonons, permittivity and Born charges with their ground state (8 atoms, 80 k-points, 350-point k-mesh for the density and further k-points of its own for the field's response): 74 s on 16 vCPUs (Intel Xeon).", "pydefect, finite-size charge corrections, 20 runs: 1 to 3 s each on 4 vCPUs, summing to 41 s.", "Its runs, timed or not, include those on the perfect crystal, and the semilocal search for the defect's structures."]}}